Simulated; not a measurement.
{"formula": "Li6O(PO4)Cl", "space_group": "F-43m", "property": "dielectric response", "method": {"name": "r²SCAN perturbation theory, at 0 K", "program": "dft", "known_error": "In our tests against measurements, in r²SCAN, electronic permittivities of main-group and closed-shell compounds were typically 4% too high (65 crystals)."}, "notes": ["The indices and the reflectance, at normal incidence, hold well below the gap and above the vibrations, and the polarisability is by Clausius and Mossotti's relation.", "Tensors have x along a and y in the plane of a and b, and a Born tensor is that of the atom at its site's listed position, with a row for each direction of the field. An element's sites are numbered in the structure's order.", "The listed frequencies are harmonic, at Γ and transverse, with each degenerate set given once, and a negative one is imaginary. Stability away from Γ wasn't calculated.", "The remaining notes are on the crystal's structure and ground state.", "The gap in r²SCAN is typically 20 to 30% too narrow, by our tests."], "caution": "Some of these results are doubtful; see the notes after them.", "values": {"static_permittivity": null, "electronic_permittivity": 2.59, "ionic_permittivity": null, "refractive_index": 1.61, "principal_refractive_indices": [1.61, 1.61, 1.61], "birefringence": 0.0, "reflectance_below_the_gap": 0.055, "electronic_polarisability_Å3_per_formula_unit": 11.4, "static_permittivity_tensor": null, "electronic_permittivity_tensor": [[2.59, 0, 0], [0, 2.59, 0], [0, 0, 2.59]], "born_charges_e": [{"site": "Li", "mean": 1.04, "tensor": [[0.88, 0, 0], [0, 1.12, -0.02], [0, -0.02, 1.12]]}, {"site": "P", "mean": 3.12}, {"site": "O1", "mean": -1.81}, {"site": "O2", "mean": -1.6, "tensor": [[-1.6, -0.24, -0.24], [-0.24, -1.6, -0.24], [-0.24, -0.24, -1.6]]}, {"site": "Cl", "mean": -1.17}], "infrared_active_frequencies_cm-1": [66, 229, 371, 505, 530, 638, 1040], "permittivity_that_each_adds": null, "other_optical_frequencies_cm-1": [-99, 222, 378, 497, 513, 618, 938], "highest_polar_longitudinal_frequency_cm-1": 1094}, "structure": {"cell": {"a": 8.207}, "sites": [["Li", "24f", 0.2334, 0, 0], ["P", "4c", 0.25, 0.25, 0.25], ["O", "4a", 0, 0, 0], ["O", "16e", 0.3586, 0.3586, 0.3586], ["Cl", "4d", 0.75, 0.75, 0.75]], "relaxed_in": "r²SCAN", "starting_structure": "a calculated one from the Materials Project"}, "ground_state": {"method": "r²SCAN", "program": "dft", "energy_above_hull_meV_per_atom": 5, "magnetic_order": "none"}, "notes_on_the_results": {"notes": ["The static permittivity is too unsure to count as a result. A vibration at Γ is imaginary, at 99i cm⁻¹, so in r²SCAN the crystal would distort, unless zero-point motion or heat holds it. The ions' response holds only at a minimum. Moving the atoms along the vibration at 99i cm⁻¹ would lower the space group to I-4, R3 or Cm, or further, depending on how its components are combined. As calculated, the static permittivity would be 25.6.", "The lowest optical vibration's kinetic energy is 97% Li, and the highest one's 54% O and 45% P."]}, "run_times": {"this_property": ["r²SCAN DFPT Γ-point phonons, permittivity and Born charges with their ground state (13 atoms, 4×4×4 k-mesh, further k-points of its own for the field's response): 55 s on 4 vCPUs (Intel Xeon)."]}}